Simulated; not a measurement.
{"material": "amorphous SiO₂/largely crystalline HfO₂ with an oxide layer of 75% Y and 25% Nb", "family": "dipole layers between amorphous silica and largely crystalline hafnia", "design": {"dopant": "Nb", "codopant": "Y", "share": 75}, "added_cations_1e14_per_cm2": {"Nb": 1.81, "Y": 5.44}, "method": "Learned potentials made this structure. NEP89 quenched the two films, and PET-MAD relaxed them, and then, with every mass set to 25 u, melted the middle of the stack at 5000 K, held it at 3200 K for 4.5 ps, cooled it to 1400 K in 9 ps and then to 100 K, and relaxed it. r²SCAN at 500 eV (PAW, Γ point, dipole correction) then relaxed it for up to 12 steps, towards 0.12 eV/Å. Atoms tagged 0 stayed where the potentials put them, and those tagged 2 moved as one body. The undoped stacks' and crystalline oxides' values were calculated beforehand in the DFT code, with the same PAW files. A threshold shift is the vacuum step of a blank, which is the same stack with a layer of HfO₂, less this stack's.", "check_against_measurements": "This method missed its check: for six elements, differences between mean shifts were 0.32 V off, where 0.25 was allowed and predicting no change gives 0.44. That supports a large change's direction, and not its size. The other quantities are unchecked. No measured shift was compared for Nb. Measured with Y alone, in other stacks: −0.14 V for 0.1 nm of its oxide, and −0.22 V for 0.7 nm (Zheng et al., IEEE Transactions on Electron Devices, 2022).", "limits": "There is no silicon channel, gate metal or fixed charge, and the layer was put at the interface by hand. The potentials have no explicit long-range electrostatics. PET-MAD's energies favour large dipoles more than r²SCAN's do, so it probably exaggerates differences between layers. The slab's free faces can set its gap. The melt's height is fixed by an assumed volume for each oxide, which the added thickness mostly repeats.", "note": "This is one small glass. Its step scatters from glass to glass by 0.6 to 1.2 V, depending on the layer, so only the mean of many is a prediction. A state's shares are as the DFT code divides it among the atoms, and another division would give other shares.", "zero_of_the_shifts": "The blank only adds HfO₂ to HfO₂, which should shift nothing, yet its vacuum step lies 0.26 ± 0.05 V from that of the stack with no layer, for an unknown cause. So the zero of these shifts is unsure by about that much, and those from the blank were mostly more negative than the measured ones.", "threshold_shift_of_all_cells_V": {"mean": -0.374, "standard_error": 0.071, "cells": 128, "mean_from_the_stack_with_no_layer": -0.109}, "r2SCAN": {"vacuum_step_hafnia_less_silica_eV": -0.574, "slab_gap_eV": 3.314, "highest_filled_state_shares": {"Si": 0.0, "O": 0.96, "Hf": 0.04, "Y": 0.0, "Nb": 0.0}, "lowest_empty_state_shares": {"Si": 0.01, "O": 0.34, "Hf": 0.04, "Y": 0.02, "Nb": 0.6}, "threshold_shift_V": -1.448, "largest_force_left_eV_per_angstrom": 0.099, "dopants": {"Nb": {"effective_coordination_number": 4.32, "oxygen_bond_angstrom": 1.888, "share_of_its_oxygens_on_Si": 0.33, "share_of_its_oxygens_on_Hf": 0.56}, "Y": {"effective_coordination_number": 5.09, "oxygen_bond_angstrom": 2.248, "share_of_its_oxygens_on_Si": 0.31, "share_of_its_oxygens_on_Hf": 0.69}}, "Si_O_Si_bridges": 43, "oxygens_on_one_Si": 10, "O_O_bonds": 0}, "structure_from_the_learned_potentials": {"cell_angstrom": [10.5, 10.5, 29.0], "elements": "Si O O Si O O Si O O O O O O O O O O O Si Si O Si O O O O Si Si O O Si O O Si Si O Si O Si Si O O O O Si Si O O O O O O O Si Si O O O Si Si Si O O Si O O O Si O O O Si O Hf Hf O Hf O O O Hf O O Hf O O O O O O Hf Hf Hf O O O O Hf O Hf Hf O O Hf Hf O O Hf O Hf Hf O Hf O Hf O Hf O O O O O Hf O O Hf O O O Hf O O O O O O O O O O O Hf O Hf Y O O Y Y O O Nb Y O O O O O Nb Y O O Y O O O", "tags": "1101100101110010011011110110010001000101000001111001001000110110100010101112221221122122211212112222111212211222211211112211221211212112212211121111111111111111111111", "positions_angstrom": [[5.357, 9.026, 10.682], [3.413, 6.592, 9.71], [6.627, 9.704, 5.249], [8.367, 1.102, 10.618], [9.666, 6.298, 14.08], [6.718, 4.893, 7.443], [4.509, 2.993, 8.156], [5.907, 2.844, 8.932], [7.6, 8.615, 7.541], [1.51, 2.738, 10.678], [4.03, 5.488, 12.209], [6.522, 8.354, 9.824], [5.556, 5.339, 5.106], [1.045, 4.351, 5.767], [4.308, 9.863, 9.766], [8.348, 3.036, 8.106], [1.243, 9.675, 5.38], [7.461, 2.136, 11.487], [1.304, 8.717, 11.93], [0.204, 8.68, 6.156], [4.72, 7.87, 11.557], [7.52, 9.718, 12.704], [9.748, 1.691, 9.983], [1.134, 9.176, 10.354], [4.457, 6.346, 7.225], [8.709, 0.012, 11.87], [3.575, 6.758, 11.312], [7.862, 9.688, 6.326], [9.864, 2.401, 6.069], [9.963, 4.314, 9.874], [4.021, 10.445, 8.266], [7.293, 3.114, 5.658], [2.915, 6.08, 5.133], [0.284, 2.936, 9.626], [3.371, 5.82, 8.288], [4.822, 3.277, 6.577], [7.117, 3.914, 8.687], [7.558, 0.232, 9.483], [1.555, 5.878, 6.022], [10.161, 5.69, 10.682], [3.652, 4.265, 8.706], [3.831, 10.454, 5.145], [1.917, 5.953, 7.603], [3.85, 1.557, 8.355], [6.113, 4.17, 6.104], [1.88, 2.417, 12.24], [9.113, 8.754, 9.721], [5.917, 3.018, 13.993], [6.081, 9.956, 11.856], [1.891, 1.73, 5.998], [5.171, 9.845, 7.284], [2.212, 3.781, 13.143], [8.015, 0.734, 6.815], [0.844, 2.901, 6.503], [9.188, 7.219, 12.831], [9.223, 9.119, 5.648], [2.683, 10.059, 7.43], [0.941, 3.118, 8.116], [0.128, 8.412, 9.308], [7.705, 9.142, 9.079], [2.395, 0.167, 5.943], [2.277, 7.439, 11.967], [7.851, 8.166, 13.01], [8.362, 2.306, 6.635], [0.206, 6.819, 9.641], [4.749, 7.971, 5.226], [0.517, 7.113, 5.765], [4.431, 6.442, 5.611], [8.81, 6.231, 11.55], [0.293, 8.938, 7.764], [7.269, 4.68, 10.063], [5.069, 9.499, 5.685], [8.86, 3.789, 13.253], [8.951, 3.336, 17.084], [5.12, 0.066, 16.692], [3.738, 9.134, 22.075], [4.855, 7.386, 22.363], [6.22, 0.383, 23.836], [0.004, 4.129, 20.171], [3.736, 5.64, 22.075], [4.853, 0.385, 22.361], [0.639, 5.346, 11.892], [5.181, 2.054, 17.369], [7.518, 9.129, 23.464], [3.738, 2.137, 22.073], [10.072, 7.152, 20.151], [8.988, 5.632, 22.075], [6.264, 2.129, 21.877], [8.662, 0.379, 23.886], [1.321, 5.408, 17.659], [0.195, 4.454, 13.637], [2.27, 9.133, 23.468], [1.422, 5.839, 19.598], [3.414, 3.887, 23.887], [3.217, 5.291, 19.518], [5.204, 3.796, 20.22], [8.662, 3.878, 23.885], [4.852, 3.888, 22.361], [8.667, 7.381, 23.892], [7.515, 2.128, 23.462], [8.746, 9.872, 16.436], [9.236, 5.666, 17.698], [3.218, 1.57, 12.341], [2.267, 2.135, 23.463], [5.162, 5.679, 19.461], [0.971, 3.886, 23.837], [8.989, 9.129, 22.075], [3.535, 9.154, 19.656], [8.764, 7.905, 16.063], [10.106, 7.381, 22.367], [10.102, 3.88, 22.362], [1.018, 9.124, 21.884], [7.518, 5.63, 23.464], [2.665, 2.541, 18.906], [0.29, 9.136, 19.66], [3.419, 7.388, 23.894], [0.87, 1.881, 19.734], [1.888, 10.496, 19.567], [5.082, 5.582, 14.79], [6.83, 9.677, 16.908], [6.266, 9.127, 21.88], [6.226, 7.381, 23.837], [4.547, 2.19, 19.32], [4.66, 7.528, 20.196], [6.221, 3.884, 23.835], [2.267, 5.636, 23.467], [4.637, 0.403, 20.154], [1.014, 2.129, 21.879], [8.066, 3.638, 18.863], [5.564, 3.882, 15.88], [6.265, 5.631, 21.879], [4.048, 9.421, 17.805], [1.015, 5.629, 21.881], [10.04, 0.454, 20.282], [1.885, 1.133, 15.867], [3.413, 0.387, 23.886], [8.987, 2.128, 22.071], [7.117, 6.425, 19.144], [0.976, 7.38, 23.842], [0.972, 0.385, 23.837], [8.494, 1.606, 16.156], [8.725, 5.33, 19.609], [1.932, 7.872, 19.383], [10.103, 0.38, 22.362], [7.307, 6.491, 16.939], [1.426, 8.618, 15.835], [4.39, 0.039, 14.923], [1.806, 3.278, 16.837], [8.917, 1.667, 13.882], [7.248, 0.127, 13.997], [1.856, 5.867, 14.662], [3.395, 5.069, 14.069], [7.109, 4.201, 12.107], [3.514, 3.693, 15.46], [0.464, 2.158, 13.06], [7.487, 4.411, 16.068], [10.352, 8.238, 12.434], [1.811, 9.814, 13.002], [1.408, 10.166, 14.898], [0.232, 6.699, 16.175], [5.337, 5.23, 17.509], [9.902, 9.484, 17.959], [5.079, 1.128, 13.251], [0.093, 2.414, 17.999], [10.477, 3.931, 15.655], [10.019, 10.349, 14.806]]}, "structure_after_r2SCAN": {"cell_angstrom": [10.5, 10.5, 29.0], "elements": "Si O O Si O O Si O O O O O O O O O O O Si Si O Si O O O O Si Si O O Si O O Si Si O Si O Si Si O O O O Si Si O O O O O O O Si Si O O O Si Si Si O O Si O O O Si O O O Si O Hf Hf O Hf O O O Hf O O Hf O O O O O O Hf Hf Hf O O O O Hf O Hf Hf O O Hf Hf O O Hf O Hf Hf O Hf O Hf O Hf O O O O O Hf O O Hf O O O Hf O O O O O O O O O O O Hf O Hf Y O O Y Y O O Nb Y O O O O O Nb Y O O Y O O O", "tags": "1101100101110010011011110110010001000101000001111001001000110110100010101112221221122122211212112222111212211222211211112211221211212112212211121111111111111111111111", "positions_angstrom": [[5.412, 9.064, 10.676], [3.426, 6.686, 9.642], [6.627, 9.704, 5.249], [8.383, 1.136, 10.573], [9.787, 6.365, 13.962], [6.718, 4.893, 7.443], [4.509, 2.993, 8.156], [5.907, 2.85, 8.933], [7.6, 8.615, 7.541], [1.563, 2.817, 10.609], [4.096, 5.512, 12.016], [6.552, 8.362, 9.812], [5.556, 5.339, 5.106], [1.045, 4.351, 5.767], [4.346, 9.884, 9.764], [8.348, 3.036, 8.106], [1.243, 9.675, 5.38], [7.472, 2.159, 11.452], [1.394, 8.826, 11.857], [0.204, 8.68, 6.156], [4.769, 7.915, 11.544], [7.617, 9.764, 12.661], [9.774, 1.726, 9.967], [1.18, 9.22, 10.276], [4.457, 6.346, 7.225], [8.783, 0.055, 11.797], [3.615, 6.832, 11.235], [7.862, 9.688, 6.326], [9.864, 2.401, 6.069], [9.972, 4.345, 9.846], [4.021, 10.445, 8.266], [7.293, 3.114, 5.658], [2.915, 6.08, 5.133], [0.299, 2.969, 9.616], [3.371, 5.82, 8.288], [4.822, 3.277, 6.577], [7.117, 3.914, 8.687], [7.581, 0.248, 9.448], [1.555, 5.878, 6.022], [10.232, 5.739, 10.597], [3.652, 4.265, 8.706], [3.831, 10.454, 5.145], [1.917, 5.953, 7.603], [3.85, 1.557, 8.355], [6.113, 4.17, 6.104], [2.033, 2.507, 12.14], [9.133, 8.768, 9.728], [6.107, 3.182, 13.804], [6.178, 9.988, 11.821], [1.891, 1.73, 5.998], [5.171, 9.845, 7.284], [2.348, 3.874, 13.036], [8.015, 0.734, 6.815], [0.844, 2.901, 6.503], [9.298, 7.305, 12.743], [9.223, 9.119, 5.648], [2.683, 10.059, 7.43], [0.941, 3.118, 8.116], [0.145, 8.439, 9.292], [7.733, 9.15, 9.072], [2.395, 0.167, 5.943], [2.349, 7.533, 11.921], [7.933, 8.205, 12.927], [8.362, 2.306, 6.635], [0.239, 6.843, 9.53], [4.749, 7.971, 5.226], [0.517, 7.113, 5.765], [4.431, 6.442, 5.611], [8.914, 6.319, 11.465], [0.293, 8.938, 7.764], [7.277, 4.72, 10.03], [5.069, 9.499, 5.685], [9.059, 3.859, 13.026], [9.116, 3.567, 16.843], [5.317, 0.309, 16.423], [3.942, 9.467, 21.735], [5.059, 7.719, 22.024], [6.424, 0.716, 23.496], [0.195, 4.464, 19.844], [3.94, 5.972, 21.736], [5.057, 0.718, 22.021], [0.783, 5.456, 11.748], [5.432, 2.31, 17.104], [7.722, 9.461, 23.125], [3.942, 2.47, 21.734], [10.259, 7.475, 19.823], [9.192, 5.965, 21.736], [6.468, 2.462, 21.538], [8.866, 0.712, 23.546], [1.488, 5.674, 17.385], [0.357, 4.555, 13.492], [2.474, 9.466, 23.128], [1.621, 6.146, 19.303], [3.618, 4.219, 23.548], [3.421, 5.636, 19.179], [5.388, 4.13, 19.898], [8.866, 4.21, 23.545], [5.056, 4.22, 22.022], [8.871, 7.713, 23.552], [7.719, 2.461, 23.122], [8.858, 10.096, 16.196], [9.411, 5.933, 17.375], [3.4, 1.708, 12.143], [2.471, 2.468, 23.124], [5.363, 6.002, 19.154], [1.175, 4.218, 23.498], [9.193, 9.461, 21.735], [3.724, 9.461, 19.338], [8.956, 8.164, 15.745], [10.31, 7.713, 22.027], [10.306, 4.213, 22.022], [1.222, 9.456, 21.544], [7.722, 5.962, 23.125], [2.896, 2.835, 18.616], [0.487, 9.442, 19.351], [3.623, 7.72, 23.554], [1.097, 2.161, 19.433], [2.088, 10.801, 19.245], [5.271, 5.745, 14.51], [6.957, 9.81, 16.704], [6.47, 9.459, 21.54], [6.43, 7.713, 23.498], [4.775, 2.494, 19.039], [4.871, 7.856, 19.861], [6.425, 4.216, 23.496], [2.471, 5.968, 23.128], [4.845, 0.701, 19.822], [1.218, 2.462, 21.54], [8.234, 3.946, 18.601], [5.773, 4.069, 15.709], [6.469, 5.963, 21.54], [4.182, 9.696, 17.477], [1.219, 5.962, 21.542], [10.242, 0.764, 19.954], [2.105, 1.385, 15.69], [3.617, 0.719, 23.546], [9.191, 2.46, 21.732], [7.306, 6.732, 18.785], [1.18, 7.712, 23.503], [1.176, 0.718, 23.497], [8.598, 1.832, 15.941], [8.915, 5.663, 19.29], [2.125, 8.176, 19.078], [10.307, 0.712, 22.022], [7.496, 6.755, 16.584], [1.668, 8.877, 15.612], [4.566, 0.268, 14.667], [1.987, 3.545, 16.599], [9.055, 1.773, 13.7], [7.417, 0.181, 13.956], [2.031, 6.021, 14.5], [3.563, 5.206, 13.904], [7.219, 4.337, 12.089], [3.74, 3.846, 15.265], [0.662, 2.192, 12.994], [7.679, 4.644, 15.767], [10.448, 8.357, 12.401], [1.939, 9.989, 12.814], [1.6, 10.436, 14.713], [0.44, 6.986, 15.943], [5.536, 5.484, 17.207], [10.078, 9.733, 17.66], [5.281, 1.331, 13.001], [0.269, 2.682, 17.736], [10.641, 4.093, 15.458], [10.208, 10.577, 14.652]]}, "run_times": ["melt and quench of 2 cells with the learned potential PET-MAD, 64 runs (166 atoms): 2,129 to 5,341 s each on 4 vCPUs (AMD EPYC, Intel Xeon).", "r²SCAN relaxation, 128 runs (166 atoms): 112 to 781 s each on 16 vCPUs (AMD EPYC, Intel Xeon).", "HSE06 single point, 4 runs (166 atoms): 390 to 720 s each on 16 vCPUs (AMD EPYC, Intel Xeon)."]}